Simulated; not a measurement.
{"formula": "MgCoMn3O8", "space_group": "C2/m", "property": "dielectric response", "method": {"name": "r²SCAN+U (U = 2.3 eV on Co and 1.7 eV on Mn) finite displacements for the vibrations and the Born charges, by forces and Berry phases, and PBEsol+U (U = 3.32 eV on Co and 3.9 eV on Mn) perturbation theory for the electronic permittivity, at 0 K, in its magnetic order", "program": "dft", "known_error": "In our tests on magnetic insulators, nearly all with a U, PBEsol's electronic permittivity on its own structures was typically 17% above the measured one (17 crystals, whose mean errors ran from 5 to 40%), and in CrN, where it stood in as it does here, both permittivities were about 35% above those of one measured film."}, "notes": ["The remaining notes are on the crystal's structure and ground state.", "In our tests on oxides, the gap in r²SCAN with a U missed measured ones by 0.5 eV on average, and was about as often too wide as too narrow.", "r²SCAN+U can choose the wrong magnetic order, or give one to a crystal that really has none."], "caution": "Some of these results are doubtful; see the notes after them.", "values": {"static_permittivity": null, "electronic_permittivity": null, "ionic_permittivity": null, "refractive_index": null, "principal_refractive_indices": null, "birefringence": null, "reflectance_below_the_gap": null, "electronic_polarisability_Å3_per_formula_unit": null, "static_permittivity_tensor": null, "electronic_permittivity_tensor": null, "born_charges_e": null, "infrared_active_frequencies_cm-1": null, "permittivity_that_each_adds": null, "other_optical_frequencies_cm-1": null, "highest_polar_longitudinal_frequency_cm-1": null}, "structure": {"cell": {"a": 10.136, "b": 5.748, "c": 5.691, "beta": 122.15}, "sites": [["Mg", "2a", 0, 0, 0], ["Co", "2b", 0, 0.5, 0], ["Mn", "2d", 0, 0.5, 0.5], ["Mn", "4e", 0.25, 0.25, 0], ["O", "4i", 0.2351, 0, 0.2021], ["O", "4i", 0.2796, 0, 0.807], ["O", "8j", 0.0293, 0.2644, 0.772]], "relaxed_in": "r²SCAN+U (U = 2.3 eV on Co and 1.7 eV on Mn)", "starting_structure": "a calculated one from the Materials Project"}, "ground_state": {"method": "r²SCAN+U", "program": "dft", "energy_above_hull_meV_per_atom": 126, "magnetic_order": "ferrimagnetic"}, "notes_on_the_results": {"notes": ["Perturbation theory here doesn't take r²SCAN with spin, so the electronic permittivity is PBEsol+U's, on the same structure. HSE06 gave no electronic permittivity. In HSE06 the crystal doesn't keep its magnetic order. So PBEsol stood in for HSE06, with a U of 3.32 eV on Co and 3.9 eV on Mn. In our tests PBEsol+U's value was 8 to 34% above HSE06's in seven magnets, and 81% in one with a narrow gap, so it doesn't compare well with another crystal's in HSE06.", "The numbers that follow are only as calculated, and are too unsure to count as results. In r²SCAN+U the least direct gap is only 0.27 eV, under our limit of 0.3 eV, below which the response to a field may not be converged.", "Electronic permittivity ε∞, with the ions held: 7.22 along b, and from 5.29 to 7.57 in the plane of a and c, with a mean of 6.69. Well below the gap and above the vibrations, the mean gives a refractive index of 2.587, and the birefringence is 0.451.", "Born charges in e, as means over directions, with their range over an element's sites: Mg +2.24, Co +2.64, Mn +3.27 to +3.95, O −2.01 to −2.00.", "The static permittivity is too unsure to count as a result. A vibration at Γ is imaginary, at 129i cm⁻¹, so in r²SCAN+U the crystal would distort, unless zero-point motion or heat holds it. The ions' response holds only at a minimum. Moving the atoms along the vibration at 129i cm⁻¹ would lower the space group to P-1. As calculated, the static permittivity would be 16.0 along b, and from 10.0 to 14.7 in the plane of a and c, with a mean of 13.6.", "Optical vibrations at Γ, without the longitudinal shift, run from 129i to 628 cm⁻¹, and number 36. The lowest optical vibration's kinetic energy is 100% O, and the highest one's 61% O and 38% Mn. With the field that a long polar wave brings, the highest frequency in any direction is 666 cm⁻¹, and that vibration's kinetic energy is 63% O and 32% Mn.", "By site, the lowest vibration's kinetic energy is 100% O3.", "A comparison in PBEsol, with a U of 3.32 eV on Co and 3.9 eV on Mn, on the crystal relaxed again, gave no result. One of its runs stopped before its end. That relaxation, and any run in PBEsol with phonons or Berry phases, count in this record's times, but not in its values.", "The remaining notes are on the crystal's structure and ground state.", "Another structure of this formula, one from the Materials Project in space group R-3m, lies 69 meV per atom below the crystal."]}, "run_times": {"this_property": ["r²SCAN+U finite-difference Γ-point phonons with their ground state (13 atoms, 300 k-points, spin-polarised): 25 min on 16 vCPUs (Intel Xeon).", "r²SCAN+U single point with Berry-phase polarisation, 24 runs (13 atoms, 7×7×7 k-mesh, spin-polarised): 24 s to 1.7 min each on 16 vCPUs (Intel Xeon), summing to 22 min.", "HSE06 single point (13 atoms, 60 k-points, spin-polarised): 2.4 min on 16 vCPUs (Intel Xeon).", "PBEsol+U single point, 17 runs (13 atoms, spin-polarised): from 8 s to 22 s (both of those: 48 k-points, light settings) on 4 vCPUs (Intel Xeon), summing to 4.2 min.", "PBEsol+U single point, 3 runs (13 atoms, spin-polarised): from 11 s (300 k-points) to 12 s (294 k-points) on 16 vCPUs, summing to 34 s.", "PBEsol+U search for the lowest filling of the orbitals, 3 runs (13 atoms, spin-polarised, light settings): from 12 s (24 k-points) to 1.8 min (16 k-points) on 4 vCPUs (Intel Xeon), summing to 2.3 min.", "PBEsol+U single point with band energies, 4 runs (13 atoms, spin-polarised): from 11 s (294 k-points, bands at 5 k-points) to 27 s (300 k-points, bands at 243 k-points) on 16 vCPUs, summing to 74 s.", "PBEsol+U DFPT permittivity and Born charges with their ground state (13 atoms, 300 k-points, further k-points of its own for the field's response, spin-polarised): 4.5 min on 16 vCPUs (Intel Xeon).", "PBEsol+U relaxation (13 atoms, 5×5×5 k-mesh, spin-polarised, 7 steps): 17 s on 16 vCPUs (AMD EPYC).", "PBEsol+U DFPT Γ-point phonons, permittivity and Born charges with their ground state, unfinished (13 atoms, 294 k-points, spin-polarised): 75 min on 16 vCPUs (Intel Xeon).", "Together these used 35 vCPU-hours."]}}